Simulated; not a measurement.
{"formula": "Co2RhIr2", "space_group": "Cmmm", "property": "magnetic ground state among collinear orders", "method": {"name": "r²SCAN", "program": "dft", "known_error": "On metals of V to Ni other than oxides and halides in our tests, it told rightly whether a magnet has a net moment or is an antiferromagnet in 82 of 96, made strong magnets' net moments 14% too large on average, and gave moments to 13 of 22 that have no magnetic order. Its competing phases and elements may have used any of our builds. Put on one zero, their energies agreed within 0.13 meV per atom in nine of ten, but about one magnetic run in fifty ended in another state."}, "notes": ["The moments are spins alone, and a site's is that within a sphere whose radius is about 0.4 of its atom's shortest bond.", "The values with spin–orbit coupling rest on a further run, with no atom moved and the spins started along c. All the others leave it out.", "r²SCAN puts the magnetic metals Cr, Fe and Co too low in energy beside many of their compounds, so one that has been made can seem unstable, most of all where that element is among its competing phases.", "Plain r²SCAN's moments in the antiferromagnetic metals that we tested were about right where the measured ones are large, but 1 to 2 μB too high where those are about 2 μB or less. Plain r²SCAN also gives moments, small or large, to many metals that have no magnetic order."], "caution": "Some of these results are doubtful; see the notes after them.", "structure": {"cell": {"a": 3.965, "b": 12.304, "c": 2.649}, "sites": [["Co", "4i", 0, 0.2029, 0], ["Rh", "2a", 0, 0, 0], ["Ir", "4j", 0, 0.3882, 0.5]], "relaxed_in": "r²SCAN", "starting_structure": "a calculated one from the Alexandria database"}, "values": {"magnetic_order": "antiferromagnetic", "kind_of_order_is_decided_in_this_method": true, "net_moment_μB_per_formula_unit": 0.0, "site_moments_μB": {"Co": [2.11, -2.11], "Ir": [0.5, -0.5]}, "with_spin_orbit": {"sizes_of_spin_moments_μB": {"Co": 2.09, "Ir": 0.44}}, "without_it_on_the_same_k_points": {"sizes_of_spin_moments_μB": {"Co": 2.11, "Ir": 0.5}}, "list_of_orders": [{"order": "the ground state's order (spins opposed in none of the Co–Co pairs at 2.28 Å, none at 2.64 Å and all at 5.06 Å)", "energy_meV_per_magnetic_atom": -16.4}, {"order": "parallel spins", "energy_meV_per_magnetic_atom": 0}, {"order": "spins opposed in none of the Co–Co pairs at 2.28 Å, half at 2.64 Å and all at 5.06 Å", "energy_meV_per_magnetic_atom": 9.4}, {"order": "spins opposed in none of the Co–Co pairs at 2.28 Å, all at 2.64 Å and all at 5.06 Å", "energy_meV_per_magnetic_atom": 98}, {"order": "spins opposed in all of the Co–Co pairs at 2.28 Å, none at 2.64 Å and all at 5.06 Å", "energy_meV_per_magnetic_atom": 261}]}, "ground_state": {"method": "r²SCAN", "program": "dft", "energy_above_hull_meV_per_atom": 60}, "notes_on_the_results": {"notes": ["By their coarse meshes of k-points, the list's energies can be several meV off.", "Spins are parallel out to 4.77 Å, and opposed in all of the Co–Co pairs at 4.99 Å and in none at 5.30 Å. The spins form (010) layers 1.2 to 5.0 Å apart, two up and two down.", "This is the lowest state found from 15 collinear starts. The list's distances and energies, per Co, are from rougher runs with fewer k-points, on the structure relaxed from parallel spins. With the two compared states relaxed and with the full k-points, this state lies 22 meV per Co below parallel spins. The list leaves out further states, from +112 up."]}}